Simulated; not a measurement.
{"series": "Adatoms on monolayer MoSe₂", "what_changes": "what is put in", "about": "These values are gathered from the members' own records, and the series may have further members that aren't given here. A pair of members is compared in the methods that have both. The methods disagree on it if two put it in opposite orders, each by more than any stated margin, and it's otherwise too close to tell if one is within that margin. Signs are counted likewise. A percentage is null where the mean size is within the margin. Agreement between methods doesn't show that they're right.", "quantities": [{"quantity": "the neutral defect's formation energy, with every element from its own phase, in eV", "methods_and_checks": ["Plane-wave DFT, of single defects or pairs in free-standing monolayers, in cells of 72 to 252 sites at Γ, with no spin–orbit coupling. Each charge's lowest shape and spin was searched for, and charged cells are corrected to a lone defect. HSE06, r²SCAN+rVV10 and rev-vdW-DF2 are relaxed on their own lattices. The screened hybrid, whose exact exchange follows the sheet's screening, is a single point on HSE06's structure. X_Y is X on a site of Y, v a vacancy, ad an adatom and i an interstitial. The levels missed their lab check, by about 15% of the gap against 12 that were measured on substrates, and ordered those no better than chance. HSE06's type of doping was right in 24 of 26 cases. No formation energy was checked against a measurement."], "members": [{"member": "H_ad", "note": "At the charge 0 the same atoms were 0.5 eV lower as another defect, in HSE06, which isn't counted.", "HSE06": 1.75, "r²SCAN+rVV10": 1.73, "rev-vdW-DF2": 1.76}, {"member": "Li_ad", "note": "The defect overlaps its images, so this value depends on the cell's size. In r²SCAN+rVV10 it moves by +0.12 eV from Γ to the zone's boundary.", "HSE06": 0.07, "r²SCAN+rVV10": -0.06, "rev-vdW-DF2": 0.06}, {"member": "Be_ad", "note": "At the charge 0 the same atoms were 0.2 eV lower as another defect, in HSE06, which isn't counted.", "HSE06": 2.5, "r²SCAN+rVV10": 2.51, "rev-vdW-DF2": 2.46}, {"member": "B_ad", "note": "At the charge 0 the same atoms were 0.8 eV lower as another defect, in HSE06, which isn't counted.", "HSE06": 3.62, "r²SCAN+rVV10": 3.63, "rev-vdW-DF2": 3.61}, {"member": "C_ad", "note": "At the charge 0 the same atoms were 2.0 eV lower as another defect, in HSE06, which isn't counted.", "HSE06": 5.36, "r²SCAN+rVV10": 5.41, "rev-vdW-DF2": 5.39}, {"member": "N_ad", "note": "At the charge 0 the same atoms were 2.4 eV lower as another defect, in HSE06, which isn't counted.", "HSE06": 4.75, "r²SCAN+rVV10": 4.34, "rev-vdW-DF2": 4.18}, {"member": "O_ad", "note": "At the charge 0 the same atoms were 0.2 eV lower as another defect, in r²SCAN+rVV10, which isn't counted.", "HSE06": 0.54, "r²SCAN+rVV10": 0.31, "rev-vdW-DF2": 0.24}, {"member": "F_ad", "HSE06": -0.47, "r²SCAN+rVV10": -0.72, "rev-vdW-DF2": -0.77}, {"member": "Na_ad", "note": "The defect overlaps its images, so this value depends on the cell's size. In r²SCAN+rVV10 it moves by +0.12 eV from Γ to the zone's boundary. In r²SCAN+rVV10 a carrier spreads over the cell, unlike in HSE06.", "HSE06": 0.12, "r²SCAN+rVV10": -0.14, "rev-vdW-DF2": 0.02}, {"member": "Mg_ad", "note": "At the charge 0, r²SCAN+rVV10 has another shape or spin than HSE06, and rev-vdW-DF2 starts from that.", "HSE06": 1.38, "r²SCAN+rVV10": 1.38, "rev-vdW-DF2": 1.01}, {"member": "Al_ad", "note": "The defect overlaps its images, so this value depends on the cell's size. In r²SCAN+rVV10 it moves by +0.13 eV from Γ to the zone's boundary.", "HSE06": 2.22, "r²SCAN+rVV10": 2.3, "rev-vdW-DF2": 1.96}, {"member": "Si_ad", "note": "At the charge 0 the same atoms were 1.3 eV lower as another defect, in HSE06, which isn't counted.", "HSE06": 3.54, "r²SCAN+rVV10": 3.46, "rev-vdW-DF2": 3.28}, {"member": "P_ad", "note": "At the charge 0 the same atoms were 2.0 eV lower as another defect, in HSE06, which isn't counted.", "HSE06": 3.11, "r²SCAN+rVV10": 3.02, "rev-vdW-DF2": 2.97}, {"member": "S_ad", "HSE06": 1.37, "r²SCAN+rVV10": 1.31, "rev-vdW-DF2": 1.28}, {"member": "Cl_ad", "HSE06": 0.59, "r²SCAN+rVV10": 0.29, "rev-vdW-DF2": 0.26}, {"member": "K_ad", "note": "The defect overlaps its images, so this value depends on the cell's size. In r²SCAN+rVV10 it moves by +0.16 eV from Γ to the zone's boundary. In r²SCAN+rVV10, rev-vdW-DF2 and r²SCAN+rVV10 in the large cell a carrier spreads over the cell, unlike in HSE06.", "HSE06": -0.44, "r²SCAN+rVV10": -0.8, "rev-vdW-DF2": -0.55}, {"member": "Ca_ad", "note": "At the charge 0, r²SCAN+rVV10 has another shape or spin than HSE06, and rev-vdW-DF2 starts from that.", "HSE06": 0.93, "r²SCAN+rVV10": 0.7, "rev-vdW-DF2": 0.64}, {"member": "Sc_ad", "note": "At the charge 0, r²SCAN+rVV10 has another shape or spin than HSE06, and rev-vdW-DF2 starts from that. At the charge 0 the same atoms were 0.9 eV lower as another defect, in HSE06, which isn't counted.", "HSE06": 2.34, "r²SCAN+rVV10": 2.14, "rev-vdW-DF2": 2.19}, {"member": "Ti_ad", "note": "At the charge 0 the same atoms were 0.8 eV lower as another defect, in HSE06, which isn't counted. ", "HSE06": 2.7, "r²SCAN+rVV10": 2.88, "rev-vdW-DF2": 3.17}, {"member": "V_ad", "note": "Its reservoir is a metal that HSE06 suits poorly.", "HSE06": 2.37, "r²SCAN+rVV10": 2.93, "rev-vdW-DF2": 3.39}, {"member": "Cr_ad", "note": "Its reservoir is a metal that HSE06 suits poorly.", "HSE06": 2.17, "r²SCAN+rVV10": 2.59, "rev-vdW-DF2": 3.19}, {"member": "Mn_ad", "note": "Its reservoir is a metal that HSE06 suits poorly.", "HSE06": 1.96, "r²SCAN+rVV10": 2.41, "rev-vdW-DF2": 3.27}, {"member": "Fe_ad", "note": "Its reservoir is a metal that HSE06 suits poorly. At the charge 0, r²SCAN+rVV10 has another shape or spin than HSE06, and rev-vdW-DF2 starts from that.", "HSE06": 2.72, "r²SCAN+rVV10": 3.21, "rev-vdW-DF2": 3.17}, {"member": "Co_ad", "note": "Its reservoir is a metal that HSE06 suits poorly. At the charge 0, r²SCAN+rVV10 has another shape or spin than HSE06, and rev-vdW-DF2 starts from that.", "HSE06": 2.32, "r²SCAN+rVV10": 2.89, "rev-vdW-DF2": 2.84}, {"member": "Ni_ad", "note": "Its reservoir is a metal that HSE06 suits poorly.", "HSE06": 1.83, "r²SCAN+rVV10": 2.0, "rev-vdW-DF2": 1.86}, {"member": "Cu_ad", "HSE06": 2.22, "r²SCAN+rVV10": 2.51, "rev-vdW-DF2": 2.34}, {"member": "Zn_ad", "note": "At the charge 0, r²SCAN+rVV10 has another shape or spin than HSE06, and rev-vdW-DF2 starts from that.", "HSE06": 1.15, "r²SCAN+rVV10": 1.48, "rev-vdW-DF2": 0.94}, {"member": "Ga_ad", "HSE06": 1.63, "r²SCAN+rVV10": 1.71, "rev-vdW-DF2": 1.42}, {"member": "Ge_ad", "HSE06": 2.86, "r²SCAN+rVV10": 2.82, "rev-vdW-DF2": 2.6}, {"member": "As_ad", "note": "At the charge 0, r²SCAN+rVV10 has another shape or spin than HSE06, and rev-vdW-DF2 starts from that.", "HSE06": 2.7, "r²SCAN+rVV10": 2.72, "rev-vdW-DF2": 2.68}, {"member": "Se_ad", "HSE06": 1.31, "r²SCAN+rVV10": 1.31, "rev-vdW-DF2": 1.31}, {"member": "Br_ad", "HSE06": 0.63, "r²SCAN+rVV10": 0.61, "rev-vdW-DF2": 0.59}, {"member": "Rb_ad", "note": "The defect overlaps its images, so this value depends on the cell's size. In r²SCAN+rVV10 it moves by +0.16 eV from Γ to the zone's boundary. In r²SCAN+rVV10 and rev-vdW-DF2 a carrier spreads over the cell, unlike in HSE06.", "HSE06": -0.58, "r²SCAN+rVV10": -0.95, "rev-vdW-DF2": -0.67}, {"member": "Sr_ad", "note": "The defect overlaps its images, so this value depends on the cell's size. In r²SCAN+rVV10 it moves by +0.12 eV from Γ to the zone's boundary. In r²SCAN+rVV10 a carrier spreads over the cell, unlike in HSE06. At the charge 0, r²SCAN+rVV10 has another shape or spin than HSE06, and rev-vdW-DF2 starts from that.", "HSE06": 0.64, "r²SCAN+rVV10": 0.4, "rev-vdW-DF2": 0.38}, {"member": "Y_ad", "note": "At the charge 0 the same atoms were 1.2 eV lower as another defect, in HSE06, which isn't counted.", "HSE06": 2.39, "r²SCAN+rVV10": 2.13, "rev-vdW-DF2": 2.15}, {"member": "Zr_ad", "note": "At the charge 0 the same atoms were 1.9 eV lower as another defect, in HSE06, which isn't counted.", "HSE06": 3.69, "r²SCAN+rVV10": 3.56, "rev-vdW-DF2": 3.75}, {"member": "Nb_ad", "note": "At the charge 0 the same atoms were 1.8 eV lower as another defect, in HSE06, which isn't counted.", "HSE06": 4.48, "r²SCAN+rVV10": 4.55, "rev-vdW-DF2": 4.86}, {"member": "Mo_ad", "note": "At the charge 0 the same atoms were 1.2 eV lower as another defect, in HSE06, which isn't counted.", "HSE06": 4.74, "r²SCAN+rVV10": 5.02, "rev-vdW-DF2": 5.61}, {"member": "Ru_ad", "note": "Its reservoir is a metal that HSE06 suits poorly. At the charge 0 the same atoms were 0.1 eV lower as another defect, in r²SCAN+rVV10, which isn't counted.", "HSE06": 3.67, "r²SCAN+rVV10": 4.2, "rev-vdW-DF2": 4.35}, {"member": "Rh_ad", "note": "Its reservoir is a metal that HSE06 suits poorly.", "HSE06": 2.48, "r²SCAN+rVV10": 3.09, "rev-vdW-DF2": 3.1}, {"member": "Pd_ad", "note": "Its reservoir is a metal that HSE06 suits poorly.", "HSE06": 1.43, "r²SCAN+rVV10": 1.94, "rev-vdW-DF2": 1.85}, {"member": "Ag_ad", "HSE06": 2.01, "r²SCAN+rVV10": 2.32, "rev-vdW-DF2": 2.06}, {"member": "Cd_ad", "note": "At the charge 0, r²SCAN+rVV10 has another shape or spin than HSE06, and rev-vdW-DF2 starts from that.", "HSE06": 0.83, "r²SCAN+rVV10": 1.08, "rev-vdW-DF2": 0.66}, {"member": "In_ad", "HSE06": 1.36, "r²SCAN+rVV10": 1.37, "rev-vdW-DF2": 1.26}, {"member": "Sn_ad", "HSE06": 2.43, "r²SCAN+rVV10": 2.34, "rev-vdW-DF2": 2.17}, {"member": "Sb_ad", "note": "At the charge 0, r²SCAN+rVV10 has another shape or spin than HSE06, and rev-vdW-DF2 starts from that.", "HSE06": 2.45, "r²SCAN+rVV10": 2.51, "rev-vdW-DF2": 2.56}, {"member": "Te_ad", "HSE06": 1.49, "r²SCAN+rVV10": 1.5, "rev-vdW-DF2": 1.47}, {"member": "I_ad", "HSE06": 0.77, "r²SCAN+rVV10": 0.77, "rev-vdW-DF2": 0.75}, {"member": "Cs_ad", "note": "The defect overlaps its images, so this value depends on the cell's size. In r²SCAN+rVV10 it moves by +0.17 eV from Γ to the zone's boundary. In r²SCAN+rVV10 and rev-vdW-DF2 a carrier spreads over the cell, unlike in HSE06.", "HSE06": -0.8, "r²SCAN+rVV10": -1.2, "rev-vdW-DF2": -0.9}, {"member": "Ba_ad", "HSE06": 0.12, "r²SCAN+rVV10": -0.04, "rev-vdW-DF2": 0.31}, {"member": "La_ad", "HSE06": 1.67, "r²SCAN+rVV10": 1.56, "rev-vdW-DF2": 1.79}, {"member": "Lu_ad", "note": "At the charge 0 the same atoms were 0.8 eV lower as another defect, in HSE06, which isn't counted.", "HSE06": 2.4, "r²SCAN+rVV10": 2.5, "rev-vdW-DF2": 2.23}, {"member": "Hf_ad", "note": "At the charge 0 the same atoms were 2.4 eV lower as another defect, in HSE06, which isn't counted.", "HSE06": 4.37, "r²SCAN+rVV10": 4.23, "rev-vdW-DF2": 4.18}, {"member": "Ta_ad", "note": "At the charge 0 the same atoms were 2.1 eV lower as another defect, in HSE06, which isn't counted.", "HSE06": 4.99, "r²SCAN+rVV10": 4.96, "rev-vdW-DF2": 4.86}, {"member": "W_ad", "note": "At the charge 0 the same atoms were 2.1 eV lower as another defect, in HSE06, which isn't counted.", "HSE06": 6.01, "r²SCAN+rVV10": 5.9, "rev-vdW-DF2": 5.62}, {"member": "Re_ad", "note": "Its reservoir is a metal that HSE06 suits poorly. At the charge 0 the same atoms were 1.2 eV lower as another defect, in HSE06, which isn't counted.", "HSE06": 5.6, "r²SCAN+rVV10": 5.62, "rev-vdW-DF2": 5.45}, {"member": "Os_ad", "note": "Its reservoir is a metal that HSE06 suits poorly. At the charge 0 the same atoms were 1.1 eV lower as another defect, in HSE06, which isn't counted.", "HSE06": 5.79, "r²SCAN+rVV10": 6.05, "rev-vdW-DF2": 5.99}, {"member": "Ir_ad", "note": "Its reservoir is a metal that HSE06 suits poorly. At the charge 0 the same atoms were 0.3 eV lower as another defect, in HSE06, which isn't counted.", "HSE06": 4.29, "r²SCAN+rVV10": 4.67, "rev-vdW-DF2": 4.54}, {"member": "Pt_ad", "note": "Its reservoir is a metal that HSE06 suits poorly.", "HSE06": 2.68, "r²SCAN+rVV10": 3.12, "rev-vdW-DF2": 2.94}, {"member": "Au_ad", "HSE06": 2.44, "r²SCAN+rVV10": 2.78, "rev-vdW-DF2": 2.43}, {"member": "Tl_ad", "HSE06": 1.03, "r²SCAN+rVV10": 1.04, "rev-vdW-DF2": 1.02}, {"member": "Pb_ad", "HSE06": 2.11, "r²SCAN+rVV10": 2.05, "rev-vdW-DF2": 2.06}, {"member": "Bi_ad", "HSE06": 2.23, "r²SCAN+rVV10": 2.21, "rev-vdW-DF2": 2.38}], "agreement": {"margin": 0.1, "all methods": {"on_each_member's_sign": {"agree": 60, "disagree": 1, "too_close_to_tell": 2}, "on_each_pair's_order": {"agree": 1734, "disagree": 86, "too_close_to_tell": 133}}, "r²SCAN+rVV10 against HSE06": {"on_each_member's_sign": {"agree": 60, "disagree": 1, "too_close_to_tell": 2}, "on_each_pair's_order": {"agree": 1786, "disagree": 40, "too_close_to_tell": 127}, "mean_difference": 0.0492, "mean_absolute_difference_as_percent_of_the_mean_size": 8.7, "mean_absolute_difference_in_changes_between_members_as_percent_of_their_mean_size": 16.4}, "rev-vdW-DF2 against HSE06": {"on_each_member's_sign": {"agree": 61, "disagree": 0, "too_close_to_tell": 2}, "on_each_pair's_order": {"agree": 1758, "disagree": 71, "too_close_to_tell": 124}, "mean_difference": 0.0462, "mean_absolute_difference_as_percent_of_the_mean_size": 10.8, "mean_absolute_difference_in_changes_between_members_as_percent_of_their_mean_size": 20.8}}}, {"quantity": "the (+1/0) level, in eV above the middle of each method's own gap", "methods_and_checks": ["Plane-wave DFT, of single defects or pairs in free-standing monolayers, in cells of 72 to 252 sites at Γ, with no spin–orbit coupling. Each charge's lowest shape and spin was searched for, and charged cells are corrected to a lone defect. HSE06, r²SCAN+rVV10 and rev-vdW-DF2 are relaxed on their own lattices. The screened hybrid, whose exact exchange follows the sheet's screening, is a single point on HSE06's structure. X_Y is X on a site of Y, v a vacancy, ad an adatom and i an interstitial. The levels missed their lab check, by about 15% of the gap against 12 that were measured on substrates, and ordered those no better than chance. HSE06's type of doping was right in 24 of 26 cases. No formation energy was checked against a measurement."], "members": [{"member": "H_ad", "note": "HSE06's gap is 1.98 eV. At the charge +1 the same atoms were 0.8 eV lower as another defect, in r²SCAN+rVV10's rough search, which isn't counted. At the charge 0 the same atoms were 0.5 eV lower as another defect, in HSE06, which isn't counted.", "HSE06": -0.08, "screened hybrid": -0.11, "r²SCAN+rVV10": -0.08, "rev-vdW-DF2": -0.12}, {"member": "Li_ad", "note": "HSE06's gap is 1.98 eV. In r²SCAN+rVV10 with spin–orbit coupling a carrier spreads over the cell, unlike in HSE06.", "HSE06": 0.43, "screened hybrid": 0.49, "r²SCAN+rVV10": 0.41, "rev-vdW-DF2": 0.38}, {"member": "Be_ad", "note": "HSE06's gap is 1.98 eV. At the charge 0 the same atoms were 0.2 eV lower as another defect, in HSE06, which isn't counted.", "HSE06": 0.08, "screened hybrid": 0.19, "r²SCAN+rVV10": 0.2, "rev-vdW-DF2": 0.11}, {"member": "B_ad", "note": "HSE06's gap is 1.98 eV. At the charge +1 the same atoms were 0.2 eV lower as another defect, in r²SCAN+rVV10's rough search, which isn't counted. At the charge 0 the same atoms were 0.8 eV lower as another defect, in HSE06, which isn't counted.", "HSE06": -0.1, "r²SCAN+rVV10": -0.03, "rev-vdW-DF2": 0.01}, {"member": "C_ad", "note": "HSE06's gap is 1.98 eV. At the charge +1 the same atoms were 1.6 eV lower as another defect, in r²SCAN+rVV10's rough search, which isn't counted. At the charge 0 the same atoms were 2.0 eV lower as another defect, in HSE06, which isn't counted.", "HSE06": -0.32, "screened hybrid": -0.3, "r²SCAN+rVV10": -0.28, "rev-vdW-DF2": -0.19}, {"member": "N_ad", "note": "HSE06's gap is 1.98 eV. At the charge +1 the same atoms were 0.7 eV lower as another defect, in HSE06, which isn't counted. At the charge 0 the same atoms were 2.4 eV lower as another defect, in HSE06, which isn't counted.", "HSE06": -0.87, "screened hybrid": -0.82, "r²SCAN+rVV10": -0.8, "rev-vdW-DF2": -0.65}, {"member": "O_ad", "note": "No such level was found in or near the gap."}, {"member": "F_ad", "note": "HSE06's gap is 1.98 eV.", "HSE06": -0.54, "screened hybrid": -0.62, "r²SCAN+rVV10": -0.58, "rev-vdW-DF2": -0.66}, {"member": "Na_ad", "note": "HSE06's gap is 1.98 eV. The defect overlaps its images, so this value depends on the cell's size. In r²SCAN+rVV10 it moves by +0.12 eV from Γ to the zone's boundary. In r²SCAN+rVV10 and r²SCAN+rVV10 with spin–orbit coupling a carrier spreads over the cell, unlike in HSE06.", "HSE06": 0.51, "screened hybrid": 0.53, "r²SCAN+rVV10": 0.43, "rev-vdW-DF2": 0.37}, {"member": "Mg_ad", "note": "HSE06's gap is 1.98 eV. At the charge 0, r²SCAN+rVV10 has another shape or spin than HSE06, and rev-vdW-DF2 starts from that.", "HSE06": -0.02, "screened hybrid": 0.14, "r²SCAN+rVV10": 0.12, "rev-vdW-DF2": -0.25}, {"member": "Al_ad", "note": "HSE06's gap is 1.98 eV. The defect overlaps its images, so this value depends on the cell's size. In r²SCAN+rVV10 it moves by +0.13 eV from Γ to the zone's boundary. In r²SCAN+rVV10 with spin–orbit coupling a carrier spreads over the cell, unlike in HSE06.", "HSE06": 0.39, "screened hybrid": 0.43, "r²SCAN+rVV10": 0.38, "rev-vdW-DF2": 0.34}, {"member": "Si_ad", "note": "HSE06's gap is 1.98 eV. At the charge 0 the same atoms were 1.3 eV lower as another defect, in HSE06, which isn't counted.", "screened hybrid": -0.1, "rev-vdW-DF2": -0.03}, {"member": "P_ad", "note": "HSE06's gap is 1.98 eV. At the charge 0 the same atoms were 2.0 eV lower as another defect, in HSE06, which isn't counted.", "HSE06": -0.6, "screened hybrid": -0.62, "r²SCAN+rVV10": -0.62, "rev-vdW-DF2": -0.69}, {"member": "S_ad", "note": "No such level was found in or near the gap."}, {"member": "Cl_ad", "note": "HSE06's gap is 1.98 eV.", "HSE06": -0.79, "screened hybrid": -0.84, "r²SCAN+rVV10": -0.79, "rev-vdW-DF2": -0.84}, {"member": "K_ad", "note": "HSE06's gap is 1.98 eV. The defect overlaps its images, so this value depends on the cell's size. In r²SCAN+rVV10 it moves by +0.16 eV from Γ to the zone's boundary. In r²SCAN+rVV10, rev-vdW-DF2, r²SCAN+rVV10 with spin–orbit coupling and r²SCAN+rVV10 in the large cell a carrier spreads over the cell, unlike in HSE06.", "HSE06": 0.56, "screened hybrid": 0.56, "r²SCAN+rVV10": 0.45, "rev-vdW-DF2": 0.42}, {"member": "Ca_ad", "note": "HSE06's gap is 1.98 eV. At the charge 0, r²SCAN+rVV10 has another shape or spin than HSE06, and rev-vdW-DF2 starts from that.", "HSE06": 0.34, "screened hybrid": 0.4, "r²SCAN+rVV10": 0.31, "rev-vdW-DF2": 0.25}, {"member": "Sc_ad", "note": "HSE06's gap is 1.98 eV. At the charge 0, r²SCAN+rVV10 has another shape or spin than HSE06, and rev-vdW-DF2 starts from that. At the charge 0 the same atoms were 0.9 eV lower as another defect, in HSE06, which isn't counted.", "HSE06": 0.31, "screened hybrid": 0.43, "r²SCAN+rVV10": 0.25, "rev-vdW-DF2": 0.06}, {"member": "Ti_ad", "note": "HSE06's gap is 1.98 eV. At the charge 0 the same atoms were 0.8 eV lower as another defect, in HSE06, which isn't counted. ", "HSE06": 0.27, "screened hybrid": 0.24, "rev-vdW-DF2": 0.01}, {"member": "V_ad", "note": "HSE06's gap is 1.98 eV.", "HSE06": 0.26, "screened hybrid": 0.08, "r²SCAN+rVV10": -0.06, "rev-vdW-DF2": -0.26}, {"member": "Cr_ad", "note": "HSE06's gap is 1.98 eV.", "HSE06": 0.22, "screened hybrid": 0.11, "r²SCAN+rVV10": 0.09, "rev-vdW-DF2": 0.01}, {"member": "Mn_ad", "note": "HSE06's gap is 1.98 eV.", "HSE06": 0.32, "screened hybrid": 0.38, "r²SCAN+rVV10": 0.33, "rev-vdW-DF2": 0.08}, {"member": "Fe_ad", "note": "HSE06's gap is 1.98 eV. At the charge 0, r²SCAN+rVV10 has another shape or spin than HSE06, and rev-vdW-DF2 starts from that.", "HSE06": 0.24, "screened hybrid": 0.13, "rev-vdW-DF2": -0.35}, {"member": "Co_ad", "note": "HSE06's gap is 1.98 eV. At the charge 0, r²SCAN+rVV10 has another shape or spin than HSE06, and rev-vdW-DF2 starts from that.", "HSE06": 0.24, "r²SCAN+rVV10": -0.01, "rev-vdW-DF2": -0.5}, {"member": "Ni_ad", "note": "HSE06's gap is 1.98 eV.", "HSE06": -0.2, "screened hybrid": -0.69, "r²SCAN+rVV10": -0.83, "rev-vdW-DF2": -0.99}, {"member": "Cu_ad", "note": "HSE06's gap is 1.98 eV.", "HSE06": 0.23, "screened hybrid": 0.19, "r²SCAN+rVV10": 0.16, "rev-vdW-DF2": 0.01}, {"member": "Zn_ad", "note": "HSE06's gap is 1.98 eV. At the charge 0, r²SCAN+rVV10 has another shape or spin than HSE06, and rev-vdW-DF2 starts from that.", "HSE06": -1.04, "screened hybrid": -0.88, "r²SCAN+rVV10": -0.79, "rev-vdW-DF2": -1.19}, {"member": "Ga_ad", "note": "HSE06's gap is 1.98 eV.", "HSE06": 0.42, "screened hybrid": 0.46, "r²SCAN+rVV10": 0.38, "rev-vdW-DF2": 0.34}, {"member": "Ge_ad", "note": "HSE06's gap is 1.98 eV.", "HSE06": -0.13, "screened hybrid": -0.18, "r²SCAN+rVV10": -0.15, "rev-vdW-DF2": -0.15}, {"member": "As_ad", "note": "HSE06's gap is 1.98 eV. At the charge 0, r²SCAN+rVV10 has another shape or spin than HSE06, and rev-vdW-DF2 starts from that.", "HSE06": -0.54, "screened hybrid": -0.48, "r²SCAN+rVV10": -0.52, "rev-vdW-DF2": -0.62}, {"member": "Se_ad", "note": "No such level was found in or near the gap."}, {"member": "Br_ad", "note": "HSE06's gap is 1.98 eV.", "HSE06": -0.9, "screened hybrid": -0.93, "r²SCAN+rVV10": -0.86, "rev-vdW-DF2": -0.9}, {"member": "Rb_ad", "note": "HSE06's gap is 1.98 eV. The defect overlaps its images, so this value depends on the cell's size. In r²SCAN+rVV10 it moves by +0.16 eV from Γ to the zone's boundary. In the screened hybrid, r²SCAN+rVV10, rev-vdW-DF2 and r²SCAN+rVV10 with spin–orbit coupling a carrier spreads over the cell, unlike in HSE06.", "HSE06": 0.56, "screened hybrid": 0.57, "r²SCAN+rVV10": 0.45, "rev-vdW-DF2": 0.43}, {"member": "Sr_ad", "note": "HSE06's gap is 1.98 eV. In r²SCAN+rVV10 and r²SCAN+rVV10 with spin–orbit coupling a carrier spreads over the cell, unlike in HSE06. At the charge 0, r²SCAN+rVV10 has another shape or spin than HSE06, and rev-vdW-DF2 starts from that.", "HSE06": 0.36, "screened hybrid": 0.37, "r²SCAN+rVV10": 0.32, "rev-vdW-DF2": 0.27}, {"member": "Y_ad", "note": "HSE06's gap is 1.98 eV. At the charge 0 the same atoms were 1.2 eV lower as another defect, in HSE06, which isn't counted.", "HSE06": 0.29, "screened hybrid": 0.27, "r²SCAN+rVV10": 0.22, "rev-vdW-DF2": 0.09}, {"member": "Zr_ad", "note": "HSE06's gap is 1.98 eV. At the charge 0 the same atoms were 1.9 eV lower as another defect, in HSE06, which isn't counted.", "HSE06": 0.2, "screened hybrid": 0.18, "r²SCAN+rVV10": 0.13, "rev-vdW-DF2": -0.01}, {"member": "Nb_ad", "note": "HSE06's gap is 1.98 eV. At the charge +1 the same atoms were 1.1 eV lower as another defect, in HSE06, which isn't counted. At the charge 0 the same atoms were 1.8 eV lower as another defect, in HSE06, which isn't counted.", "screened hybrid": -0.11, "r²SCAN+rVV10": -0.15, "rev-vdW-DF2": -0.25}, {"member": "Mo_ad", "note": "HSE06's gap is 1.98 eV. At the charge 0 the same atoms were 1.2 eV lower as another defect, in HSE06, which isn't counted.", "HSE06": 0.14, "screened hybrid": 0.03, "r²SCAN+rVV10": 0.03}, {"member": "Ru_ad", "note": "HSE06's gap is 1.98 eV. At the charge 0 the same atoms were 0.1 eV lower as another defect, in r²SCAN+rVV10, which isn't counted.", "HSE06": -0.16, "screened hybrid": -0.31, "r²SCAN+rVV10": -0.39, "rev-vdW-DF2": -0.6}, {"member": "Rh_ad", "note": "HSE06's gap is 1.98 eV.", "HSE06": -0.46, "screened hybrid": -0.58, "r²SCAN+rVV10": -0.63, "rev-vdW-DF2": -0.79}, {"member": "Pd_ad", "note": "HSE06's gap is 1.98 eV. At the charge +1, r²SCAN+rVV10 has another shape or spin than HSE06, and rev-vdW-DF2 starts from that.", "HSE06": -1.17, "screened hybrid": -1.2, "r²SCAN+rVV10": -1.04}, {"member": "Ag_ad", "note": "HSE06's gap is 1.98 eV.", "HSE06": -0.04, "screened hybrid": -0.07, "r²SCAN+rVV10": -0.07, "rev-vdW-DF2": -0.28}, {"member": "Cd_ad", "note": "HSE06's gap is 1.98 eV. At the charge 0, r²SCAN+rVV10 has another shape or spin than HSE06, and rev-vdW-DF2 starts from that.", "HSE06": -1.12, "screened hybrid": -0.98, "r²SCAN+rVV10": -0.9, "rev-vdW-DF2": -1.09}, {"member": "In_ad", "note": "HSE06's gap is 1.98 eV.", "HSE06": 0.4, "screened hybrid": 0.42, "r²SCAN+rVV10": 0.38, "rev-vdW-DF2": 0.35}, {"member": "Sn_ad", "note": "HSE06's gap is 1.98 eV.", "HSE06": -0.06, "screened hybrid": -0.11, "r²SCAN+rVV10": -0.08, "rev-vdW-DF2": -0.13}, {"member": "Sb_ad", "note": "HSE06's gap is 1.98 eV. At the charge 0, r²SCAN+rVV10 has another shape or spin than HSE06, and rev-vdW-DF2 starts from that.", "HSE06": -0.53, "screened hybrid": -0.5, "r²SCAN+rVV10": -0.43, "rev-vdW-DF2": -0.46}, {"member": "Te_ad", "note": "HSE06's gap is 1.98 eV.", "HSE06": -1.18, "screened hybrid": -1.14, "r²SCAN+rVV10": -1.03, "rev-vdW-DF2": -1.01}, {"member": "I_ad", "note": "HSE06's gap is 1.98 eV.", "HSE06": -0.96, "screened hybrid": -0.99, "r²SCAN+rVV10": -0.91, "rev-vdW-DF2": -0.91}, {"member": "Cs_ad", "note": "HSE06's gap is 1.98 eV. The defect overlaps its images, so this value depends on the cell's size. In r²SCAN+rVV10 it moves by +0.17 eV from Γ to the zone's boundary. In the screened hybrid, r²SCAN+rVV10, rev-vdW-DF2 and r²SCAN+rVV10 with spin–orbit coupling a carrier spreads over the cell, unlike in HSE06.", "HSE06": 0.56, "screened hybrid": 0.57, "r²SCAN+rVV10": 0.44, "rev-vdW-DF2": 0.43}, {"member": "Ba_ad", "note": "HSE06's gap is 1.98 eV.", "HSE06": 0.37, "screened hybrid": 0.42, "r²SCAN+rVV10": 0.38, "rev-vdW-DF2": 0.41}, {"member": "La_ad", "note": "HSE06's gap is 1.98 eV.", "HSE06": 0.37, "screened hybrid": 0.41, "r²SCAN+rVV10": 0.36, "rev-vdW-DF2": 0.26}, {"member": "Lu_ad", "note": "HSE06's gap is 1.98 eV. At the charge 0 the same atoms were 0.8 eV lower as another defect, in HSE06, which isn't counted.", "HSE06": 0.33, "screened hybrid": 0.33, "r²SCAN+rVV10": 0.27, "rev-vdW-DF2": 0.2}, {"member": "Hf_ad", "note": "HSE06's gap is 1.98 eV. At the charge 0 the same atoms were 2.4 eV lower as another defect, in HSE06, which isn't counted.", "HSE06": 0.12, "screened hybrid": 0.2, "rev-vdW-DF2": -0.12}, {"member": "Ta_ad", "note": "HSE06's gap is 1.98 eV. At the charge +1 the same atoms were 1.5 eV lower as another defect, in HSE06, which isn't counted. At the charge 0 the same atoms were 2.1 eV lower as another defect, in HSE06, which isn't counted.", "HSE06": -0.11, "r²SCAN+rVV10": -0.08, "rev-vdW-DF2": -0.07}, {"member": "W_ad", "note": "HSE06's gap is 1.98 eV. At the charge +1 the same atoms were 1.6 eV lower as another defect, in HSE06, which isn't counted. At the charge 0 the same atoms were 2.1 eV lower as another defect, in HSE06, which isn't counted.", "HSE06": -0.4, "screened hybrid": -0.34, "r²SCAN+rVV10": -0.37, "rev-vdW-DF2": -0.42}, {"member": "Re_ad", "note": "HSE06's gap is 1.98 eV. At the charge +1 the same atoms were 1.4 eV lower as another defect, in HSE06, which isn't counted. At the charge 0 the same atoms were 1.2 eV lower as another defect, in HSE06, which isn't counted.", "HSE06": -0.55, "screened hybrid": -0.5, "r²SCAN+rVV10": -0.49, "rev-vdW-DF2": -0.47}, {"member": "Os_ad", "note": "HSE06's gap is 1.98 eV. At the charge +1 the same atoms were 0.4 eV lower as another defect, in r²SCAN+rVV10's rough search, which isn't counted. At the charge 0 the same atoms were 1.1 eV lower as another defect, in HSE06, which isn't counted.", "HSE06": -0.49, "screened hybrid": -0.59, "r²SCAN+rVV10": -0.64, "rev-vdW-DF2": -0.75}, {"member": "Ir_ad", "note": "HSE06's gap is 1.98 eV. At the charge 0 the same atoms were 0.3 eV lower as another defect, in HSE06, which isn't counted.", "HSE06": -0.62, "screened hybrid": -0.63, "r²SCAN+rVV10": -0.64, "rev-vdW-DF2": -0.76}, {"member": "Pt_ad", "note": "HSE06's gap is 1.98 eV.", "HSE06": -1.14, "screened hybrid": -1.11, "r²SCAN+rVV10": -1.04}, {"member": "Au_ad", "note": "HSE06's gap is 1.98 eV.", "HSE06": -0.61, "screened hybrid": -0.65, "r²SCAN+rVV10": -0.62, "rev-vdW-DF2": -0.71}, {"member": "Tl_ad", "note": "HSE06's gap is 1.98 eV.", "HSE06": 0.44, "screened hybrid": 0.46, "r²SCAN+rVV10": 0.39, "rev-vdW-DF2": 0.35}, {"member": "Pb_ad", "note": "HSE06's gap is 1.98 eV.", "HSE06": -0.02, "screened hybrid": -0.06, "r²SCAN+rVV10": -0.03, "rev-vdW-DF2": -0.1}, {"member": "Bi_ad", "note": "HSE06's gap is 1.98 eV.", "HSE06": -0.52, "screened hybrid": -0.54, "r²SCAN+rVV10": -0.48, "rev-vdW-DF2": -0.48}]}, {"quantity": "the (0/-1) level, in eV above the middle of each method's own gap", "methods_and_checks": ["Plane-wave DFT, of single defects or pairs in free-standing monolayers, in cells of 72 to 252 sites at Γ, with no spin–orbit coupling. Each charge's lowest shape and spin was searched for, and charged cells are corrected to a lone defect. HSE06, r²SCAN+rVV10 and rev-vdW-DF2 are relaxed on their own lattices. The screened hybrid, whose exact exchange follows the sheet's screening, is a single point on HSE06's structure. X_Y is X on a site of Y, v a vacancy, ad an adatom and i an interstitial. The levels missed their lab check, by about 15% of the gap against 12 that were measured on substrates, and ordered those no better than chance. HSE06's type of doping was right in 24 of 26 cases. No formation energy was checked against a measurement."], "members": [{"member": "H_ad", "note": "HSE06's gap is 1.98 eV. At the charge 0 the same atoms were 0.5 eV lower as another defect, in HSE06, which isn't counted.", "HSE06": 0.78, "screened hybrid": 0.78, "r²SCAN+rVV10": 0.74, "rev-vdW-DF2": 0.55}, {"member": "Li_ad", "note": "HSE06's gap is 1.98 eV. In HSE06 and the screened hybrid the perfect sheet's own level for trapped electrons is deeper than this one or within 0.2 eV of it, so in this step the defect holds them little better, if at all.", "HSE06": 1.17, "screened hybrid": 1.22}, {"member": "Be_ad", "note": "HSE06's gap is 1.98 eV. At the charge 0 the same atoms were 0.2 eV lower as another defect, in HSE06, which isn't counted.", "HSE06": 1.05, "screened hybrid": 1.06, "r²SCAN+rVV10": 1.0, "rev-vdW-DF2": 0.97}, {"member": "B_ad", "note": "HSE06's gap is 1.98 eV. At the charge 0 the same atoms were 0.8 eV lower as another defect, in HSE06, which isn't counted.", "HSE06": 0.82, "screened hybrid": 0.81, "r²SCAN+rVV10": 0.81, "rev-vdW-DF2": 0.82}, {"member": "C_ad", "note": "No such level was found in or near the gap."}, {"member": "N_ad", "note": "HSE06's gap is 1.98 eV. At the charge 0 the same atoms were 2.4 eV lower as another defect, in HSE06, which isn't counted. At the charge -1 the same atoms were 0.8 eV lower as another defect, in r²SCAN+rVV10's rough search, which isn't counted.", "HSE06": 0.59, "screened hybrid": 0.5, "r²SCAN+rVV10": 0.56, "rev-vdW-DF2": 0.49}, {"member": "O_ad", "note": "HSE06's gap is 1.98 eV. In HSE06 and the screened hybrid the perfect sheet's own level for trapped electrons is deeper than this one or within 0.2 eV of it, so in this step the defect holds them little better, if at all. At the charge 0 the same atoms were 0.2 eV lower as another defect, in r²SCAN+rVV10, which isn't counted. At the charge -1 the same atoms were 0.4 eV lower as another defect, in r²SCAN+rVV10's rough search, which isn't counted.", "HSE06": 1.16, "screened hybrid": 1.2}, {"member": "F_ad", "note": "HSE06's gap is 1.98 eV.", "HSE06": -0.07, "screened hybrid": -0.09, "r²SCAN+rVV10": -0.08, "rev-vdW-DF2": -0.21}, {"member": "Na_ad", "note": "No such level was found in or near the gap."}, {"member": "Mg_ad", "note": "No such level was found in or near the gap."}, {"member": "Al_ad", "note": "HSE06's gap is 1.98 eV. In HSE06 and the screened hybrid the perfect sheet's own level for trapped electrons is deeper than this one or within 0.2 eV of it, so in this step the defect holds them little better, if at all.", "HSE06": 1.09, "screened hybrid": 1.14, "rev-vdW-DF2": 1.02}, {"member": "Si_ad", "note": "HSE06's gap is 1.98 eV. In HSE06 and the screened hybrid the perfect sheet's own level for trapped electrons is deeper than this one or within 0.2 eV of it, so in this step the defect holds them little better, if at all. At the charge -1 the carrier is lower when spread over the cell in r²SCAN+rVV10, where a higher state that holds it is counted. At the charge 0 the same atoms were 1.3 eV lower as another defect, in HSE06, which isn't counted.", "HSE06": 1.21, "screened hybrid": 1.24, "r²SCAN+rVV10": 1.16, "rev-vdW-DF2": 0.93}, {"member": "P_ad", "note": "HSE06's gap is 1.98 eV. At the charge 0 the same atoms were 2.0 eV lower as another defect, in HSE06, which isn't counted.", "HSE06": 0.73, "screened hybrid": 0.69, "r²SCAN+rVV10": 0.64, "rev-vdW-DF2": 0.46}, {"member": "S_ad", "note": "HSE06's gap is 1.98 eV. In HSE06 and the screened hybrid the perfect sheet's own level for trapped electrons is deeper than this one or within 0.2 eV of it, so in this step the defect holds them little better, if at all.", "HSE06": 1.24, "screened hybrid": 1.23, "rev-vdW-DF2": 1.04}, {"member": "Cl_ad", "note": "HSE06's gap is 1.98 eV.", "HSE06": -0.04, "r²SCAN+rVV10": -0.04, "rev-vdW-DF2": -0.16}, {"member": "K_ad", "note": "No such level was found in or near the gap."}, {"member": "Ca_ad", "note": "HSE06's gap is 1.98 eV. In HSE06 and the screened hybrid the perfect sheet's own level for trapped electrons is deeper than this one or within 0.2 eV of it, so in this step the defect holds them little better, if at all. At the charge 0, r²SCAN+rVV10 has another shape or spin than HSE06, and rev-vdW-DF2 starts from that.", "HSE06": 1.14, "screened hybrid": 1.2, "r²SCAN+rVV10": 1.11, "rev-vdW-DF2": 1.11}, {"member": "Sc_ad", "note": "HSE06's gap is 1.98 eV. In HSE06 the perfect sheet's own level for trapped electrons is deeper than this one or within 0.2 eV of it, so in this step the defect holds them little better, if at all. At the charge 0, r²SCAN+rVV10 has another shape or spin than HSE06, and rev-vdW-DF2 starts from that. At the charge 0 the same atoms were 0.9 eV lower as another defect, in HSE06, which isn't counted. At the charge -1 the same atoms were 1.2 eV lower as another defect, in r²SCAN+rVV10's rough search, which isn't counted.", "HSE06": 1.11, "screened hybrid": 0.92, "r²SCAN+rVV10": 0.96, "rev-vdW-DF2": 0.79}, {"member": "Ti_ad", "note": "HSE06's gap is 1.98 eV. In HSE06 the perfect sheet's own level for trapped electrons is deeper than this one or within 0.2 eV of it, so in this step the defect holds them little better, if at all. At the charge 0 the same atoms were 0.8 eV lower as another defect, in HSE06, which isn't counted. ", "HSE06": 1.16, "screened hybrid": 1.07, "r²SCAN+rVV10": 1.0, "rev-vdW-DF2": 0.83}, {"member": "V_ad", "note": "HSE06's gap is 1.98 eV. In HSE06 and the screened hybrid the perfect sheet's own level for trapped electrons is deeper than this one or within 0.2 eV of it, so in this step the defect holds them little better, if at all. At the charge -1 the carrier is lower when spread over the cell in r²SCAN+rVV10, where a higher state that holds it is counted.", "HSE06": 1.21, "screened hybrid": 1.15, "r²SCAN+rVV10": 1.15, "rev-vdW-DF2": 1.06}, {"member": "Cr_ad", "note": "No such level was found in or near the gap."}, {"member": "Mn_ad", "note": "HSE06's gap is 1.98 eV. In HSE06 and the screened hybrid the perfect sheet's own level for trapped electrons is deeper than this one or within 0.2 eV of it, so in this step the defect holds them little better, if at all. At the charge -1, r²SCAN+rVV10 has another shape or spin than HSE06, and rev-vdW-DF2 starts from that.", "HSE06": 1.12, "screened hybrid": 1.14, "r²SCAN+rVV10": 1.07, "rev-vdW-DF2": 0.93}, {"member": "Fe_ad", "note": "HSE06's gap is 1.98 eV. In HSE06 the perfect sheet's own level for trapped electrons is deeper than this one or within 0.2 eV of it, so in this step the defect holds them little better, if at all. At the charge 0, r²SCAN+rVV10 has another shape or spin than HSE06, and rev-vdW-DF2 starts from that. At the charge -1 the same atoms were 0.5 eV lower as another defect, in HSE06, which isn't counted.", "HSE06": 1.16, "screened hybrid": 0.97, "r²SCAN+rVV10": 1.06, "rev-vdW-DF2": 1.17}, {"member": "Co_ad", "note": "HSE06's gap is 1.98 eV. In HSE06 and the screened hybrid the perfect sheet's own level for trapped electrons is deeper than this one or within 0.2 eV of it, so in this step the defect holds them little better, if at all. At the charge 0, r²SCAN+rVV10 has another shape or spin than HSE06, and rev-vdW-DF2 starts from that. At the charge -1, r²SCAN+rVV10 has another shape or spin than HSE06, and rev-vdW-DF2 starts from that. At the charge -1 the carrier is lower when spread over the cell in HSE06, where a higher state that holds it is counted.", "HSE06": 1.25, "screened hybrid": 1.24, "r²SCAN+rVV10": 0.81, "rev-vdW-DF2": 0.41}, {"member": "Ni_ad", "note": "No such level was found in or near the gap."}, {"member": "Cu_ad", "note": "HSE06's gap is 1.98 eV. In HSE06 and the screened hybrid the perfect sheet's own level for trapped electrons is deeper than this one or within 0.2 eV of it, so in this step the defect holds them little better, if at all.", "HSE06": 1.19, "screened hybrid": 1.19, "r²SCAN+rVV10": 1.14, "rev-vdW-DF2": 0.85}, {"member": "Zn_ad", "note": "No such level was found in or near the gap."}, {"member": "Ga_ad", "note": "HSE06's gap is 1.98 eV. In HSE06 and the screened hybrid the perfect sheet's own level for trapped electrons is deeper than this one or within 0.2 eV of it, so in this step the defect holds them little better, if at all.", "HSE06": 1.09, "screened hybrid": 1.13, "rev-vdW-DF2": 1.02}, {"member": "Ge_ad", "note": "HSE06's gap is 1.98 eV. In HSE06 and the screened hybrid the perfect sheet's own level for trapped electrons is deeper than this one or within 0.2 eV of it, so in this step the defect holds them little better, if at all. At the charge -1, r²SCAN+rVV10 has another shape or spin than HSE06, and rev-vdW-DF2 starts from that. At the charge -1 the carrier is lower when spread over the cell in r²SCAN+rVV10, where a higher state that holds it is counted.", "HSE06": 1.21, "screened hybrid": 1.23, "r²SCAN+rVV10": 1.23, "rev-vdW-DF2": 0.98}, {"member": "As_ad", "note": "HSE06's gap is 1.98 eV. At the charge 0, r²SCAN+rVV10 has another shape or spin than HSE06, and rev-vdW-DF2 starts from that.", "HSE06": 0.89, "screened hybrid": 0.74, "r²SCAN+rVV10": 0.73, "rev-vdW-DF2": 0.53}, {"member": "Se_ad", "note": "HSE06's gap is 1.98 eV. In HSE06 and the screened hybrid the perfect sheet's own level for trapped electrons is deeper than this one or within 0.2 eV of it, so in this step the defect holds them little better, if at all. At the charge -1 the carrier is lower when spread over the cell in r²SCAN+rVV10, where a higher state that holds it is counted.", "HSE06": 1.25, "screened hybrid": 1.18, "r²SCAN+rVV10": 1.13, "rev-vdW-DF2": 0.99}, {"member": "Br_ad", "note": "HSE06's gap is 1.98 eV.", "HSE06": 0.07, "r²SCAN+rVV10": 0.04, "rev-vdW-DF2": -0.07}, {"member": "Rb_ad", "note": "No such level was found in or near the gap."}, {"member": "Sr_ad", "note": "HSE06's gap is 1.98 eV. In HSE06 and the screened hybrid the perfect sheet's own level for trapped electrons is deeper than this one or within 0.2 eV of it, so in this step the defect holds them little better, if at all. In r²SCAN+rVV10 and r²SCAN+rVV10 with spin–orbit coupling a carrier spreads over the cell, unlike in HSE06. At the charge 0, r²SCAN+rVV10 has another shape or spin than HSE06, and rev-vdW-DF2 starts from that. At the charge -1 the carrier is lower when spread over the cell in r²SCAN+rVV10, where a higher state that holds it is counted.", "HSE06": 1.18, "screened hybrid": 1.23, "r²SCAN+rVV10": 1.13}, {"member": "Y_ad", "note": "HSE06's gap is 1.98 eV. In HSE06 and the screened hybrid the perfect sheet's own level for trapped electrons is deeper than this one or within 0.2 eV of it, so in this step the defect holds them little better, if at all. At the charge -1, r²SCAN+rVV10 has another shape or spin than HSE06, and rev-vdW-DF2 starts from that. At the charge 0 the same atoms were 1.2 eV lower as another defect, in HSE06, which isn't counted. At the charge -1 the same atoms were 1.3 eV lower as another defect, in r²SCAN+rVV10's rough search, which isn't counted.", "HSE06": 1.09, "screened hybrid": 1.22, "r²SCAN+rVV10": 1.04, "rev-vdW-DF2": 0.95}, {"member": "Zr_ad", "note": "HSE06's gap is 1.98 eV. At the charge 0 the same atoms were 1.9 eV lower as another defect, in HSE06, which isn't counted.", "HSE06": 1.03, "screened hybrid": 1.0, "r²SCAN+rVV10": 0.98, "rev-vdW-DF2": 0.86}, {"member": "Nb_ad", "note": "HSE06's gap is 1.98 eV. In HSE06 and the screened hybrid the perfect sheet's own level for trapped electrons is deeper than this one or within 0.2 eV of it, so in this step the defect holds them little better, if at all. At the charge -1, r²SCAN+rVV10 has another shape or spin than HSE06, and rev-vdW-DF2 starts from that. At the charge 0 the same atoms were 1.8 eV lower as another defect, in HSE06, which isn't counted. At the charge -1 the same atoms were 2.8 eV lower as another defect, in HSE06, which isn't counted.", "HSE06": 1.26, "screened hybrid": 1.2, "r²SCAN+rVV10": 1.13, "rev-vdW-DF2": 0.93}, {"member": "Mo_ad", "note": "HSE06's gap is 1.98 eV. At the charge 0 the same atoms were 1.2 eV lower as another defect, in HSE06, which isn't counted. At the charge -1 the same atoms were 1.0 eV lower as another defect, in r²SCAN+rVV10's rough search, which isn't counted.", "HSE06": 0.91, "screened hybrid": 0.95, "r²SCAN+rVV10": 0.6}, {"member": "Ru_ad", "note": "HSE06's gap is 1.98 eV. At the charge 0 the same atoms were 0.1 eV lower as another defect, in r²SCAN+rVV10, which isn't counted.", "HSE06": 0.82, "screened hybrid": 0.74, "r²SCAN+rVV10": 0.67, "rev-vdW-DF2": 0.45}, {"member": "Rh_ad", "note": "HSE06's gap is 1.98 eV.", "HSE06": 0.44, "screened hybrid": 0.32, "r²SCAN+rVV10": 0.26, "rev-vdW-DF2": 0.11}, {"member": "Pd_ad", "note": "HSE06's gap is 1.98 eV. In HSE06 and the screened hybrid the perfect sheet's own level for trapped electrons is deeper than this one or within 0.2 eV of it, so in this step the defect holds them little better, if at all. At the charge -1, r²SCAN+rVV10 has another shape or spin than HSE06, and rev-vdW-DF2 starts from that. At the charge -1 the carrier is lower when spread over the cell in r²SCAN+rVV10, where a higher state that holds it is counted.", "HSE06": 1.23, "screened hybrid": 1.26, "r²SCAN+rVV10": 1.48, "rev-vdW-DF2": 1.3}, {"member": "Ag_ad", "note": "HSE06's gap is 1.98 eV. In HSE06 the perfect sheet's own level for trapped electrons is deeper than this one or within 0.2 eV of it, so in this step the defect holds them little better, if at all.", "HSE06": 1.12, "screened hybrid": 1.08, "r²SCAN+rVV10": 1.01, "rev-vdW-DF2": 0.79}, {"member": "Cd_ad", "note": "No such level was found in or near the gap."}, {"member": "In_ad", "note": "HSE06's gap is 1.98 eV. In HSE06 and the screened hybrid the perfect sheet's own level for trapped electrons is deeper than this one or within 0.2 eV of it, so in this step the defect holds them little better, if at all. At the charge -1 the carrier is lower when spread over the cell in r²SCAN+rVV10, where a higher state that holds it is counted.", "HSE06": 1.25, "screened hybrid": 1.26, "r²SCAN+rVV10": 1.25, "rev-vdW-DF2": 1.04}, {"member": "Sn_ad", "note": "No such level was found in or near the gap."}, {"member": "Sb_ad", "note": "HSE06's gap is 1.98 eV. In HSE06 the perfect sheet's own level for trapped electrons is deeper than this one or within 0.2 eV of it, so in this step the defect holds them little better, if at all. At the charge 0, r²SCAN+rVV10 has another shape or spin than HSE06, and rev-vdW-DF2 starts from that.", "HSE06": 1.14, "screened hybrid": 1.06, "r²SCAN+rVV10": 0.93, "rev-vdW-DF2": 0.58}, {"member": "Te_ad", "note": "HSE06's gap is 1.98 eV. In HSE06 and the screened hybrid the perfect sheet's own level for trapped electrons is deeper than this one or within 0.2 eV of it, so in this step the defect holds them little better, if at all.", "HSE06": 1.2, "screened hybrid": 1.12, "r²SCAN+rVV10": 1.08, "rev-vdW-DF2": 0.94}, {"member": "I_ad", "note": "HSE06's gap is 1.98 eV.", "HSE06": 0.22, "screened hybrid": 0.22, "r²SCAN+rVV10": 0.2}, {"member": "Cs_ad", "note": "No such level was found in or near the gap."}, {"member": "Ba_ad", "note": "HSE06's gap is 1.98 eV. In HSE06 and the screened hybrid the perfect sheet's own level for trapped electrons is deeper than this one or within 0.2 eV of it, so in this step the defect holds them little better, if at all. In HSE06, r²SCAN+rVV10 and r²SCAN+rVV10 with spin–orbit coupling electrons reach far into the cell's vacuum, so that state may not be bound. At the charge -1, r²SCAN+rVV10 has another shape or spin than HSE06, and rev-vdW-DF2 starts from that.", "HSE06": 1.25, "screened hybrid": 1.3, "r²SCAN+rVV10": 1.26, "rev-vdW-DF2": 1.04}, {"member": "La_ad", "note": "HSE06's gap is 1.98 eV. In HSE06 and the screened hybrid the perfect sheet's own level for trapped electrons is deeper than this one or within 0.2 eV of it, so in this step the defect holds them little better, if at all. At the charge -1, r²SCAN+rVV10 has another shape or spin than HSE06, and rev-vdW-DF2 starts from that.", "HSE06": 1.16, "screened hybrid": 1.22, "r²SCAN+rVV10": 1.11, "rev-vdW-DF2": 0.87}, {"member": "Lu_ad", "note": "HSE06's gap is 1.98 eV. In HSE06 and the screened hybrid the perfect sheet's own level for trapped electrons is deeper than this one or within 0.2 eV of it, so in this step the defect holds them little better, if at all. At the charge -1, r²SCAN+rVV10 has another shape or spin than HSE06, and rev-vdW-DF2 starts from that. At the charge 0 the same atoms were 0.8 eV lower as another defect, in HSE06, which isn't counted.", "HSE06": 1.07, "screened hybrid": 1.1, "r²SCAN+rVV10": 1.06, "rev-vdW-DF2": 1.01}, {"member": "Hf_ad", "note": "HSE06's gap is 1.98 eV. At the charge 0 the same atoms were 2.4 eV lower as another defect, in HSE06, which isn't counted. At the charge -1 the same atoms were 2.8 eV lower as another defect, in r²SCAN+rVV10's rough search, which isn't counted.", "HSE06": 0.86, "screened hybrid": 0.9, "r²SCAN+rVV10": 0.82, "rev-vdW-DF2": 0.75}, {"member": "Ta_ad", "note": "No such level was found in or near the gap."}, {"member": "W_ad", "note": "HSE06's gap is 1.98 eV. At the charge 0 the same atoms were 2.1 eV lower as another defect, in HSE06, which isn't counted. At the charge -1 the same atoms were 2.4 eV lower as another defect, in r²SCAN+rVV10's rough search, which isn't counted.", "HSE06": 0.52, "screened hybrid": 0.57, "r²SCAN+rVV10": 0.55, "rev-vdW-DF2": 0.54}, {"member": "Re_ad", "note": "HSE06's gap is 1.98 eV. At the charge 0 the same atoms were 1.2 eV lower as another defect, in HSE06, which isn't counted. At the charge -1 the same atoms were 2.6 eV lower as another defect, in r²SCAN+rVV10's rough search, which isn't counted.", "HSE06": 0.27, "screened hybrid": 0.33, "r²SCAN+rVV10": 0.29, "rev-vdW-DF2": 0.23}, {"member": "Os_ad", "note": "HSE06's gap is 1.98 eV. At the charge -1, r²SCAN+rVV10 has another shape or spin than HSE06, and rev-vdW-DF2 starts from that. At the charge 0 the same atoms were 1.1 eV lower as another defect, in HSE06, which isn't counted. At the charge -1 the same atoms were 1.4 eV lower as another defect, in HSE06, which isn't counted.", "HSE06": 0.71, "screened hybrid": 0.67, "r²SCAN+rVV10": 0.46, "rev-vdW-DF2": 0.42}, {"member": "Ir_ad", "note": "HSE06's gap is 1.98 eV. At the charge 0 the same atoms were 0.3 eV lower as another defect, in HSE06, which isn't counted.", "HSE06": 0.34, "screened hybrid": 0.3, "r²SCAN+rVV10": 0.26, "rev-vdW-DF2": 0.13}, {"member": "Pt_ad", "note": "HSE06's gap is 1.98 eV. In HSE06 the perfect sheet's own level for trapped electrons is deeper than this one or within 0.2 eV of it, so in this step the defect holds them little better, if at all.", "HSE06": 1.17, "screened hybrid": 1.07, "r²SCAN+rVV10": 1.03, "rev-vdW-DF2": 0.92}, {"member": "Au_ad", "note": "HSE06's gap is 1.98 eV.", "HSE06": 0.73, "screened hybrid": 0.65, "r²SCAN+rVV10": 0.59, "rev-vdW-DF2": 0.4}, {"member": "Tl_ad", "note": "HSE06's gap is 1.98 eV. In HSE06 and the screened hybrid the perfect sheet's own level for trapped electrons is deeper than this one or within 0.2 eV of it, so in this step the defect holds them little better, if at all.", "HSE06": 1.13, "screened hybrid": 1.18, "rev-vdW-DF2": 1.04}, {"member": "Pb_ad", "note": "No such level was found in or near the gap."}, {"member": "Bi_ad", "note": "HSE06's gap is 1.98 eV. In HSE06 and the screened hybrid the perfect sheet's own level for trapped electrons is deeper than this one or within 0.2 eV of it, so in this step the defect holds them little better, if at all. At the charge -1 the carrier is lower when spread over the cell in HSE06, where a higher state that holds it is counted.", "HSE06": 1.3, "screened hybrid": 1.27, "r²SCAN+rVV10": 1.16, "rev-vdW-DF2": 0.88}]}]}